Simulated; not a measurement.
{"film": "amorphous In–Ga–Zn oxide (In:Ga:Zn = 3:2:1)", "defect": "a proton", "series": "Protons in whole cells of amorphous In–Ga–Zn oxides, from film to film", "method": "Plane-wave PAW DFT in our DFT code, at the one k-point (¼, ¼, ¼) and at the film's own fixed lattice. r²SCAN found the structures, with the middle of a smooth cutoff at 330 eV in the searches and then at 540 eV. HSE06, DD-PBE0 and HISS are single points at those structures, at 510 eV. DD-PBE0 has 1/ε∞ = 0.267 of exact exchange, by the film's calculated ε∞, and HISS is a double range-separated hybrid. An even number of electrons was relaxed without spin, and then tested for a lower magnetic state in r²SCAN, but not in the hybrids. \"HSE06, relaxed\" has each structure converged again in HSE06. The search alone was at the k-point (½, ½, ½). A site is named by the metals about its O in the perfect film. The proton was relaxed from three starts on every O, and from more on the lower ones, with no anneal of the film. The hydride was relaxed in holes throughout the cell, and again about the lowest. A minimum or a hop wasn't kept if its atoms that move over 0.5 Å are 20 or more, and form a chain across the cell, and so join their own images. A glass can relax for good when it's disturbed. So at low or limiting minima the defect was undone and the film relaxed, and any gain of over 0.05 eV was added back there, and at each minimum that is nearer to that film than to the first. That test can miss a gain, so a low site may still owe some of its depth to one. It can also find a gain that a form hadn't taken, which puts that form too high. At −1, H was also searched throughout the cell as a hydroxyl beside two electrons that metals trap, mostly by drawing two metals together as the O between them made way. That search was at (¼, ¼, ¼), and passed over any form whose undoing left the glass itself lower. Each such form has its own correction for images. It had no hops, so how fast it arises is unknown. Hops between those minima were then tried in rounds, the likeliest to carry the flow first, by nudged elastic bands or from guessed saddles, and each saddle was converged and relaxed down both sides. It gets the lesser of their gains, and lies no lower than either. A converged elastic band also joins its own ends, at its top, and a low one that failed to was run longer, with twice the images. A band can step over a narrow saddle or a gain, or pass through a minimum or a hop that spans the cell, and so may join its ends too low. The search paired only minima whose O lie within 3.5 Å in the perfect film, and tried at most two hops between two O. But the film can shift two O together, so a last stage also allowed pairs whose O lie further apart, and any hop that was guessed to be low. It tried those that were likely to lower the way across, in up to six rounds. The long-range barrier is the top of the lowest way that was found from a site to its own periodic image, over the cell's lowest site, without the zero-point energy. The diffusivity D is that of one defect in equilibrium on the whole periodic network, as the mean of three axes. The search aims at the lowest way in any direction, so D is often that of one channel, which repeats from cell to cell. Rates are from harmonic transition-state theory with quantum modes and no thermal expansion, times Skodje and Truhlar's tunnelling factor for a parabolic barrier. A prefactor is one saddle's rate divided by exp(−barrier/kT), so it includes the zero-point energy, which the barrier leaves out. Every method's rate has r²SCAN's prefactor, in which any other mode within 15 cm⁻¹ of zero counts as 15. The modes are the whole cell's, at the search's settings. A site's share of the time includes its vibrations' free energy, and a rate from the lowest site counts only for that site's share. Only the sites and saddles that matter most were converged at 540 eV, and have their own hybrids and modes. The rest keep the search's energies, moved as those moved on average, though a hybrid can reorder them by a few tenths of an eV. A linear fit of ours, of the hybrids' energies to interatomic distances, then picked any further minima of charge +1 that a hybrid might put under the lowest, and up to three of those were converged too. One was passed over if it lay in another relaxed film, or if its own or a neighbour's undoing showed a gain in r²SCAN, or by that fit one of over half its depth in a hybrid. No value is the fit's. It also picked saddles to converge, where their assumed heights made a hybrid's way across seem too low or too high. A step's free energy is never taken as lower than that of either end. Where unconverged minima more than halved D in that way, the weightiest were converged too. A missed hop would make D too low, and a missed deeper site too high. A real film also has rarer and deeper sites than one cell, and other defects that trap, so fewer defects should move more slowly there. A formation energy has the Fermi level at the same method's conduction edge, with the atoms at rest, counts O from ½O₂ and H from ½H₂, and has Kumagai and Oba's correction for a charge's images, as the mean over the cell's converged structures at that charge. The level is the Fermi level at which the lowest forms that were found at the two charges tie, wherever they lie in the cell. It's counted from that edge, so one in the gap is negative. D at the edge is for the Fermi level at the conduction edge, if the proton freely becomes the cell's lowest hydride or, where that was searched, its lowest hydroxyl beside two trapped electrons, which are assumed not to move. It counts H's own three modes in each. A hydride can in fact hop, which may raise it by several decades where the (+1/−1) level is in the gap, while a lower form at −1 would lower it. In, Ga and Zn count as bonded to O within 2.65, 2.35 and 2.5 Å, and to H within 2.45, 2.2 and 2.25. A bond to O is broken or made if it passes that by 0.15 Å on both sides.", "film's_making": "The film is modelled by 8 cubic, periodic and stoichiometric cells of 174 atoms, with no surface and no hydrogen of their own. A learned potential cooled each from a melt, at 10 K/ps from 1,900 to 700 K, at no pressure. r²SCAN relaxed the cells to zero pressure, though a cube keeps a shear stress of about 1 GPa, and aged them: it put a vacancy (neutral, and +2) or a proton at each O, or a hydride beside each metal atom, relaxed, undid that and relaxed again, and kept any form that was over 0.04 eV lower with no O–O or metal–metal bond. A wider search can still find lower ones. A sputtered or ALD film isn't made so, and its structure may differ.", "known_errors": "In six cells of different compositions, r²SCAN's search went on with more starts at every O and about 70% more hops, but within its limits on which minima it pairs. That moved the barrier by at most 0.04 eV (3%), and D at 300 °C by at most 0.4 of a decade. An anneal by a learned potential, of 32 ps at up to 900 K, then led to a deeper site in two, by 0.12 and 0.18 eV (9 and 15% of the barrier, and about a decade in D), or in all six, by up to 0.5, if changes that span the cell count. In 14 cells the lowest site and the two weightiest saddles were converged again in a cell eight times as large, in r²SCAN at the lower cutoff and with no new search. The heights of 27 saddles moved by 0.12 eV (root mean square; 9% of the mean barrier), and by up to 0.3, while 1 didn't converge. None of those cells was of lowered density. Some of a site's depth in a hybrid may be a gain of the film's that r²SCAN lacks. The remaining tests were of single hops in such films. At the full cutoff and with opposite finite differences, 12 hops' r²SCAN prefactors moved by 0.08 of a decade (root mean square; 20%), but the harmonic approximation itself wasn't tested. At the same structures, 31 r²SCAN barriers differed in VASP by 0.05 eV (root mean square; 6%). Against the RPA at the same structures, 36 barriers of defects with H were on average 12% lower in r²SCAN, and 7 to 8% in HSE06 and DD-PBE0, while HISS's scattered by 12%. For 24 of bare vacancies, the root mean square difference was 5% in HSE06 and DD-PBE0, 10% in r²SCAN and 14% in HISS.", "lab_check": "For H⁺ in crystalline In₂O₃, HSE06's diffusivity at 450 °C was 6 times the measured one, within our bar of 30 times, but its activation energy was 44% (0.21 eV) too high, which misses our bar of 25%. In amorphous InGaZnO₄, HSE06's diffusivity (a geometric mean of eight cells) was off from four measured ones by a factor of 12 (from the logarithms' root mean square), within the bar of 30, being about 12 times too low at 100 °C and 19 times too high at 400. Its activation energy was 54% (0.44 eV) over the slope through those four, which misses the bar of 25%, and the other methods' were 46 to 68% over. The search was widened after the first comparison, in which HSE06 had a factor of 14 and 61%. The four are from one study, by way of a later paper's figure, of films rich in H whose ratio we took to be 1:1:1, and don't lie on one line: deuterium's slope up to 200 °C is 0.89 eV, and H's from 300 °C is 1.29. In crystalline ZnO, where we set no bar as measured slopes disagree, HSE06's diffusivity at 300 °C was about 85 times two measured ones, which traps may lower. Models of films' anneals and transistors' drift that were built on like calculations have missed their tests against measurements.", "cell": {"name": "cell 2", "atoms": "In36 Ga24 Zn12 O102", "side_Å": 13.08, "film's_density_g/cm³": 6.15, "defects_per_cm³": "4e+20"}, "search": "456 relaxations and 374 tried hops (14 of them in the last stage) gave 298 minima and 260 saddles that were kept. Of those, 7 sites and 16 tops were converged at 540 eV and kept, which in r²SCAN at 300 °C have 96% of the defect's time and 79% of the resistance. The main ones are given.", "lowest_sites": [{"site": "O 155 (InGaZn)", "hydrogen": [{"nearest_O_Å": 1.003, "next_O_Å": 1.62, "between_those_O_Å": 2.62, "nearest_O's_metals": "Ga at 1.97 Å (5 O), Zn at 2.13 Å (5 O), In at 2.28 Å (6 O)", "Bader_charge_e": 0.62}], "film's_change": {"furthest_move": "O by 0.54 Å", "move_over_0.5_Å": "2 O", "bonds_broken": "1 In–O"}, "over_the_lowest_eV": {"r²SCAN": 0.0, "HSE06": 0.03, "DD-PBE0": 0.04, "HISS": 0.2, "HSE06, relaxed": 0.0}, "share_of_the_defect's_time_in_r²SCAN": {"100 °C": "52%", "400 °C": "37%"}, "notes": ["Converging it again in HSE06 moved an atom by 0.5 Å, to the same structure as another site, so the two count once in relaxed HSE06."]}, {"site": "O 155 (InGaZn)", "hydrogen": [{"nearest_O_Å": 1.006, "next_O_Å": 1.61, "between_those_O_Å": 2.61, "nearest_O's_metals": "Ga at 1.95 Å (5 O), Zn at 2.17 Å (5 O), In at 2.25 Å (6 O)", "Bader_charge_e": 0.62}], "film's_change": {"furthest_move": "O by 0.56 Å", "move_over_0.5_Å": "1 O"}, "over_the_lowest_eV": {"r²SCAN": 0.0, "HSE06": 0.0, "DD-PBE0": 0.01, "HISS": 0.12, "HSE06, relaxed": 0.0}, "share_of_the_defect's_time_in_r²SCAN": {"100 °C": "37%", "400 °C": "29%"}}, {"site": "O 127 (In2GaZn)", "hydrogen": [{"nearest_O_Å": 0.984, "next_O_Å": 1.9, "between_those_O_Å": 2.82, "nearest_O's_metals": "Ga at 2.05 Å (6 O), In at 2.26 Å (5 O), In at 2.53 Å (5 O)", "Bader_charge_e": 0.6}], "film's_change": {"furthest_move": "Zn by 0.83 Å", "move_over_0.5_Å": "1 Zn", "bonds_broken": "1 Zn–O", "bonds_made": "1 Zn–O"}, "over_the_lowest_eV": {"r²SCAN": 0.07, "HSE06": 0.01, "DD-PBE0": 0.0, "HISS": 0.0, "HSE06, relaxed": 0.0}, "share_of_the_defect's_time_in_r²SCAN": {"100 °C": "1%", "400 °C": "2%"}}], "lowest_way_across_in_r²SCAN": {"steps": 21, "sites": "O 122 (InGaZn), O 154 (InGa2), O 140 (InGaZn), O 82 (In2Zn), O 143 (InGaZn), O 72 (InGaZn), O 158 (InGaZn), O 100 (In2Ga), O 87 (In2Ga), O 171 (Ga2Zn), O 116 (In2Zn), O 148 (InGa2Zn), O 134 (In2GaZn), O 122 (InGaZn)"}, "limiting_steps": [{"step": "the proton moves to another O", "top": "a saddle", "sites": ["InGaZn", "In3Zn"], "H_moves_Å": 1.71, "film's_change": {"furthest_move": "O by 1.03 Å", "move_over_0.5_Å": "3 O", "bonds_broken": "2 In–O", "bonds_made": "1 In–O and 1 Zn–O"}, "hydrogen": [{"nearest_O_Å": 1.22, "next_O_Å": 1.26, "between_those_O_Å": 2.4, "nearest_O's_metals": "Ga at 1.86 Å (4 O), Zn at 2.06 Å (5 O), In at 2.29 Å (6 O)", "Bader_charge_e": 0.61}], "atoms_within_3.5_Å_of_the_moving_H_xyz": "H 0.00 0.00 0.00; O 1.01 0.53 0.44; O -1.21 0.06 -0.36; In -0.31 2.05 -0.65; Ga 0.80 -0.01 2.21; O -0.80 -0.88 2.23; Zn -1.75 -0.30 -2.13; O 0.49 1.20 -2.52; In -2.59 -0.59 1.19; O 0.45 -1.67 -2.42; Zn 3.02 0.40 0.00; O -0.69 2.79 1.37; O 2.96 -1.57 -0.16", "imaginary_wavenumber_cm⁻¹": 1108, "over_the_lowest_site_eV": {"r²SCAN": 1.11, "HSE06": 0.95, "DD-PBE0": 0.95, "HISS": 0.95, "HSE06, relaxed": 0.97}, "prefactor_from_r²SCAN's_lowest_site_THz": {"100 °C": 150.0, "200 °C": 70.0, "300 °C": 46.0, "400 °C": 35.0}, "share_of_the_network's_resistance_in_r²SCAN": {"100 °C": "26%", "400 °C": "15%"}}, {"step": "the proton moves to another O", "top": "a saddle", "sites": ["InGaZn", "InGa2Zn"], "H_moves_Å": 2.75, "film's_change": {"furthest_move": "Zn by 0.95 Å", "move_over_0.5_Å": "1 Zn and 1 O", "bonds_broken": "1 Ga–O and 1 Zn–O", "bonds_made": "1 Zn–O"}, "hydrogen": [{"nearest_O_Å": 1.157, "next_O_Å": 1.31, "between_those_O_Å": 2.39, "nearest_O's_metals": "Ga at 1.91 Å (5 O), In at 2.12 Å (5 O), In at 2.33 Å (6 O)", "Bader_charge_e": 0.61}], "atoms_within_3.5_Å_of_the_moving_H_xyz": "H 0.00 0.00 0.00; O -0.19 -0.53 -1.01; O -0.08 0.05 1.31; Ga -0.97 -1.70 0.27; O 2.42 0.26 -0.52; In 1.20 0.53 -2.22; Zn 0.94 1.82 1.64; O -1.85 1.82 -0.73; In -2.16 1.13 1.25; O -2.59 -0.89 0.97; In 2.55 -1.68 0.07; Ga 0.47 -1.33 2.71; O -0.22 -2.76 1.55; O 0.93 3.05 0.00; O -0.88 2.63 1.80; O 2.26 -1.29 2.08; In -1.71 -1.08 -2.69; O -1.92 -2.55 -1.06; O 1.28 -3.08 -0.80", "imaginary_wavenumber_cm⁻¹": 912, "over_the_lowest_site_eV": {"r²SCAN": 1.11, "HSE06": 1.11, "DD-PBE0": 1.12, "HISS": 1.23, "HSE06, relaxed": 1.12}, "prefactor_from_r²SCAN's_lowest_site_THz": {"100 °C": 160.0, "200 °C": 71.0, "300 °C": 45.0, "400 °C": 33.0}, "share_of_the_network's_resistance_in_r²SCAN": {"100 °C": "25%", "400 °C": "14%"}, "sets_the_barrier_in": ["HISS"]}, {"step": "the proton turns on its O", "top": "a saddle", "sites": ["InGaZn"], "H_moves_Å": 2.58, "film's_change": {"furthest_move": "O by 0.61 Å", "move_over_0.5_Å": "1 O and 1 Zn", "bonds_broken": "1 Zn–O", "bonds_made": "1 Zn–O"}, "hydrogen": [{"nearest_O_Å": 0.968, "next_O_Å": 2.21, "between_those_O_Å": 2.76, "nearest_O's_metals": "Ga at 1.92 Å (5 O), Zn at 1.98 Å (4 O), In at 2.49 Å (5 O)", "Bader_charge_e": 0.61}], "atoms_within_3.5_Å_of_the_moving_H_xyz": "H 0.00 0.00 0.00; O 0.01 -0.34 0.91; O -1.54 -0.87 -1.32; In -2.30 0.23 0.17; Ga 1.87 -0.68 1.27; O -1.42 2.04 -0.31; O 2.02 -1.62 -0.54; Zn 0.38 -2.02 -1.95; Zn -0.62 -0.41 2.78; O 2.13 1.32 -1.70; O 1.73 0.85 2.50; O 0.18 -0.48 -3.23", "imaginary_wavenumber_cm⁻¹": 597, "over_the_lowest_site_eV": {"r²SCAN": 1.11, "HSE06": 1.1, "DD-PBE0": 1.1, "HISS": 1.21, "HSE06, relaxed": 1.1}, "prefactor_from_r²SCAN's_lowest_site_THz": {"100 °C": 55.0, "200 °C": 55.0, "300 °C": 57.0, "400 °C": 60.0}, "share_of_the_network's_resistance_in_r²SCAN": {"100 °C": "21%", "400 °C": "9%"}, "sets_the_barrier_in": ["r²SCAN"]}, {"step": "the proton moves to another O", "top": "a saddle", "sites": ["InGaZn", "In2GaZn"], "H_moves_Å": 2.88, "film's_change": {"furthest_move": "O by 0.79 Å", "move_over_0.5_Å": "1 O", "bonds_broken": "1 Zn–O", "bonds_made": "1 In–O"}, "hydrogen": [{"nearest_O_Å": 1.092, "next_O_Å": 1.34, "between_those_O_Å": 2.37, "nearest_O's_metals": "Ga at 1.85 Å (5 O), In at 2.17 Å (5 O), In at 2.21 Å (5 O)", "Bader_charge_e": 0.63}], "atoms_within_3.5_Å_of_the_moving_H_xyz": "H 0.00 0.00 0.00; O 0.62 -0.45 -0.77; O -0.60 1.04 0.60; Zn -2.04 0.22 -0.56; In 2.19 -0.31 0.71; In 0.64 1.53 -1.76; O -1.72 -1.81 -0.69; Ga 0.43 -2.10 -1.60; O -1.46 1.28 -2.14; O 1.44 -2.12 1.46; O 2.57 1.40 -0.54; Ga -0.82 2.47 1.71; O 2.18 0.10 2.68", "imaginary_wavenumber_cm⁻¹": 319, "over_the_lowest_site_eV": {"r²SCAN": 1.17, "HSE06": 1.08, "DD-PBE0": 1.08, "HISS": 1.12, "HSE06, relaxed": 1.09}, "prefactor_from_r²SCAN's_lowest_site_THz": {"100 °C": 7.0, "200 °C": 5.2, "300 °C": 4.3, "400 °C": 3.7}, "share_of_the_network's_resistance_in_r²SCAN": {"100 °C": "0%", "400 °C": "0%"}, "sets_the_barrier_in": ["HSE06", "DD-PBE0", "HSE06, relaxed"]}], "long-range_barrier_eV": {"r²SCAN": 1.11, "HSE06": 1.08, "DD-PBE0": 1.08, "HISS": 1.23, "HSE06, relaxed": 1.09}, "its_range_across_methods": {"eV": 0.15, "percent_of_their_mean": 13}, "that_barrier_plus_the_lowest_site's_formation_energy_eV": {"r²SCAN": -0.18, "HSE06": -0.05, "DD-PBE0": 0.3, "HISS": 0.33, "HSE06, relaxed": 0.0}, "level_(+1/−1)_between_the_lowest_forms,_with_H⁻_alone_at_−1,_from_the_conduction_edge_eV": {"r²SCAN": 1.0, "HSE06": 0.9, "DD-PBE0": 0.54, "HISS": 0.67, "HSE06, relaxed": 0.86}, "that_level_with_the_lower_of_H⁻_and_a_hydroxyl_beside_two_trapped_electrons_eV": {"r²SCAN": 0.54, "HSE06": 0.35, "DD-PBE0": 0.0, "HISS": 0.11, "HSE06, relaxed": 0.31}, "methods_agree_on_that_one's_sign": false, "diffusivity": {"100 °C": {"log10_of_D_in_cm²/s": {"r²SCAN": -15.5, "HSE06": -15.2, "DD-PBE0": -15.2, "HISS": -16.3, "HSE06, relaxed": -15.2}, "range_in_decades": 1.1, "log10_of_D_at_the_edge": {"r²SCAN": -15.5, "HSE06": -15.2, "DD-PBE0": -15.3, "HISS": -16.3, "HSE06, relaxed": -15.2}, "proton's_over_deuteron's_in_r²SCAN": 2.6}, "200 °C": {"log10_of_D_in_cm²/s": {"r²SCAN": -12.6, "HSE06": -12.4, "DD-PBE0": -12.4, "HISS": -13.2, "HSE06, relaxed": -12.4}, "range_in_decades": 0.8, "log10_of_D_at_the_edge": "the same", "proton's_over_deuteron's_in_r²SCAN": 2.0}, "300 °C": {"log10_of_D_in_cm²/s": {"r²SCAN": -10.7, "HSE06": -10.5, "HISS": -11.1, "HSE06, relaxed": -10.5}, "range_in_decades": 0.6, "log10_of_D_at_the_edge": "the same", "proton's_over_deuteron's_in_r²SCAN": 1.8}, "400 °C": {"log10_of_D_in_cm²/s": {"r²SCAN": -9.4, "HSE06": -9.3, "DD-PBE0": -9.3, "HISS": -9.7, "HSE06, relaxed": -9.3}, "range_in_decades": 0.5, "log10_of_D_at_the_edge": "the same", "proton's_over_deuteron's_in_r²SCAN": 1.7}}, "Arrhenius_fit_of_D": {"activation_energy_eV": {"r²SCAN": 1.01, "HSE06": 0.98, "DD-PBE0": 0.99, "HISS": 1.09, "HSE06, relaxed": 0.99}, "log10_of_D0_in_cm²/s": {"r²SCAN": -1.8, "HSE06": -1.9, "DD-PBE0": -1.9, "HISS": -1.6, "HSE06, relaxed": -1.8}}, "notes": ["The defect was undone at 40 minima of charge +1, and the film gained under 0.05 eV at each."], "run_times": ["rough r²SCAN relaxations of a search, in our DFT code, 43 runs (174 atoms): 45 to 479 s each on 4 vCPUs (AMD EPYC, Intel Xeon).", "rough r²SCAN searches for saddles, from guesses or nudged elastic bands, with their descents, in our DFT code, 132 runs (175 atoms): 370 to 5,054 s each on 4 vCPUs (AMD EPYC, Intel Xeon).", "rough r²SCAN searches for saddles, from guesses or nudged elastic bands, with their descents, in our DFT code, 14 runs (175 atoms): 43 to 364 s each on 8 vCPUs (AMD EPYC, Intel Xeon).", "rough r²SCAN relaxations of a search, in our DFT code, 3 runs (174 atoms): 22 to 66 s each on 8 vCPUs (AMD EPYC).", "r²SCAN relaxation and single point, in our DFT code, 7 runs (175 atoms): 177 to 368 s each on 8 vCPUs (AMD EPYC, Intel Xeon).", "single points in HSE06, DD-PBE0, HISS, with the search for lower states, in our DFT code, 12 runs (175 atoms): 696 to 2,762 s each on 16 vCPUs (AMD EPYC, Intel Xeon).", "HSE06 relaxation and single point, in our DFT code, 2 runs (175 atoms): 26 to 32 s each on one H100.", "the whole cell's rough r²SCAN force constants, by finite differences, in our DFT code, 15 runs (175 atoms): 7,508 to 23,547 s each on 4 vCPUs (AMD EPYC, Intel Xeon).", "HSE06 relaxation and single point, in our DFT code, 5 runs (175 atoms): 411 to 1,402 s each on 16 vCPUs (AMD EPYC, Intel Xeon).", "single points in HSE06, DD-PBE0, HISS, with the search for lower states, in our DFT code, 11 runs (175 atoms): 42 to 65 s each on one H100.", "r²SCAN saddle search and single point, in our DFT code, 16 runs (175 atoms): 199 to 765 s each on 8 vCPUs (AMD EPYC, Intel Xeon).", "HSE06 saddle search and single point, in our DFT code, 6 runs (175 atoms): 651 to 3,318 s each on 16 vCPUs (AMD EPYC, Intel Xeon).", "HSE06 saddle search and single point, in our DFT code, 10 runs (175 atoms): 30 to 42 s each on one H100.", "the whole cell's rough r²SCAN force constants, by finite differences, in our DFT code, 8 runs (175 atoms): 159 to 228 s each on one H100.", "the molecule H₂ in each method, in our DFT code (2 atoms): 179 s on 8 vCPUs (AMD EPYC)."]}